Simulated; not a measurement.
{"formula": "C19H13N", "space_group": "P-1", "property": "refractive index and optical absorption", "method": {"name": "r²SCAN+rVV10 by independent particles, moved to HSE06's gap, without excitons, local fields, phonons or spin–orbit coupling", "program": "dft", "known_error": "In our tests on three crystals of molecules or rare-gas atoms the refractive index was 6 to 9% too high, partly because their relaxed cells are denser than the measured ones."}, "notes": ["Local fields, which are strong in a molecule or a molecular ion, would lower the index most along its bonds, and can halve the birefringence.", "The onsets rest on HSE06's gap, which is too narrow in such crystals, and leave out excitons, which lower a real edge and so take back much of that error, or reverse it. In our two tests, that gap lay 0.3 and 0.4 eV above the measured edge of absorption.", "Coordinates of k are in the reciprocal axes of the conventional cell.", "The remaining notes are on the crystal's structure and ground state.", "In a crystal of molecules, the gap in r²SCAN+rVV10 was typically 35 to 45% narrower than by G₀W₀ in our tests."], "structure": {"cell": {"a": 6.109, "b": 9.875, "c": 10.691, "alpha": 104.46, "beta": 105.44, "gamma": 89.99}, "sites": [["C", "2i", 0.0082, 0.3055, 0.3712], ["C", "2i", 0.0534, 0.6992, 0.7666], ["C", "2i", 0.0578, 0.751, 0.4276], ["C", "2i", 0.091, 0.2684, 0.8496], ["C", "2i", 0.1068, 0.6657, 0.2005], ["C", "2i", 0.1352, 0.1874, 0.6259], ["C", "2i", 0.1277, 0.7596, 0.5734], ["C", "2i", 0.1831, 0.675, 0.341], ["C", "2i", 0.2089, 0.1964, 0.7644], ["C", "2i", 0.2295, 0.5888, 0.1145], ["C", "2i", 0.2537, 0.7693, 0.85], ["C", "2i", 0.2642, 0.0222, 0.178], ["C", "2i", 0.3456, 0.0272, 0.3158], ["C", "2i", 0.3348, 0.835, 0.6587], ["C", "2i", 0.3781, 0.6054, 0.3882], ["C", "2i", 0.3925, 0.0896, 0.1216], ["C", "2i", 0.3984, 0.8376, 0.798], ["C", "2i", 0.4176, 0.5222, 0.1638], ["C", "2i", 0.4923, 0.5305, 0.3021], ["H", "2i", 0.0596, 0.3539, 0.1951], ["H", "2i", 0.103, 0.9652, 0.1197], ["H", "2i", 0.1481, 0.2777, 0.9569], ["H", "2i", 0.166, 0.3624, 0.4359], ["H", "2i", 0.1689, 0.5809, 0.0077], ["H", "2i", 0.2331, 0.1312, 0.5609], ["H", "2i", 0.2498, 0.9711, 0.3619], ["H", "2i", 0.3044, 0.7737, 0.9564], ["H", "2i", 0.3625, 0.1473, 0.8028], ["H", "2i", 0.338, 0.0867, 0.0156], ["H", "2i", 0.3572, 0.5214, 0.6601], ["H", "2i", 0.4375, 0.6126, 0.4947], ["H", "2i", 0.5096, 0.4629, 0.097], ["N", "2i", 0.4634, 0.9037, 0.6048]], "relaxed_in": "r²SCAN+rVV10", "starting_structure": "a measured one from the Crystallography Open Database"}, "values": {"refractive_index_at_long_wavelengths": 1.95, "electronic_permittivity": 3.8, "refractive_index_at_589_nm": 2.04, "refractive_index_at_589_nm_by_polarisation": {"nearly perpendicular to the ac plane": 1.84, "at 6° from c": 2.13, "nearly perpendicular to the bc plane": 2.14}, "birefringence_at_long_wavelengths": 0.256, "birefringence_at_589_nm": 0.301, "abbe_number": 13, "onset_of_direct_absorption_at_1_per_μm_eV": 3.49, "onset_above_band_gap_eV": 0.21, "onset_of_direct_absorption_at_10_per_μm_eV": 3.89, "direct_absorption_at_589_nm_per_μm": 0, "efficiency_of_an_ideal_solar_cell_0.5_μm_thick_by_direct_absorption_percent": 1.3}, "ground_state": {"method": "r²SCAN+rVV10", "program": "dft", "energy_above_hull_meV_per_atom": 168, "magnetic_order": "none"}, "notes_on_the_results": {"notes": ["Every transition is moved up by 0.68 eV, which makes the least direct gap 3.39 eV, as in HSE06. The band gap in HSE06 is 3.28 eV, and without phonons nothing is absorbed between the two.", "The transition across r²SCAN+rVV10's least direct gap, at the zone-boundary point k = (0.5, −0.5, 0), is forbidden or nearly so: its Kane energy 2|p|²/m is under 0.01 eV. The first transition at that point whose mean Kane energy is 1 eV or more lies 0.99 eV higher.", "Some polarisation reaches 1 per μm at 3.46 eV, and at 3.97 eV all of them do, a spread of 0.51 eV. The first polarisation lies at 20° from c and the last at 36° from b, 89° apart.", "Up to 10 eV, the mean ε₂, smoothed by 0.1 eV, has peaks of 8.3 at 5.0 eV, 4.0 at 5.8 eV and 1.8 at 7.7 eV."]}, "run_times": {"this_property": ["HSE06 single point with band energies (66 atoms, 16 k-points, bands at 5 k-points): 40 s on 32 vCPUs (Intel Xeon).", "r²SCAN+rVV10 single point with independent-particle optics (66 atoms, 36 k-points, 18-point k-mesh for the optics, 245 bands, k·p interpolation between the k-points): 88 s on 16 vCPUs (Intel Xeon).", "r²SCAN+rVV10 single point with independent-particle optics (66 atoms, 36 k-points, 1 k-point for the optics, 90 empty bands): 50 s on 16 vCPUs (Intel Xeon).", "Together these used 58 vCPU-minutes."]}}